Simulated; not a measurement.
{"formula": "Hf3Ru5B2", "space_group": "P4/mbm", "property": "relaxed structure and formation energy", "method": {"name": "r²SCAN", "program": "dft", "known_error": "On alloys and other crystals with few anions or none in our tests, it missed measured formation enthalpies by 0.05 eV per atom and volumes by 1.5% on average. Its competing phases and elements may have used any of our builds. Put on one zero, their energies agreed within 0.13 meV per atom in nine of ten, but about one magnetic run in fifty ended in another state."}, "notes": ["A learned potential took the relaxation's first steps, and DFT finished it. No distortion of lower symmetry was looked for, except any that an order of spins or orbitals brings, so the crystal may be unstable against one.", "The values with spin–orbit coupling rest on a further run, with no atom moved. All the others leave it out.", "The hull is built from a list of measured and predicted phases of these elements, in the same method. Most of those were relaxed by a learned potential and then loosely by DFT, which in a few left the potential's cell as it was.", "In our tests the cohesive energies of 22 transition metals missed by 0.4 eV per atom on average, and a compound carries its elements' errors in proportion.", "The states at the Fermi level are averaged over about 0.1 eV.", "A label such as Hf1 counts that element's sites, in the structure's order.", "The formation energy is relative to hcp Hf, hcp Ru and α-rhombohedral B.", "Our list of phases has no other structure of this formula, so none was compared."], "structure": {"cell": {"a": 9.45, "c": 3.111}, "sites": [["Hf", "2a", 0, 0, 0], ["Hf", "4g", 0.1754, 0.6754, 0], ["Ru", "2c", 0, 0.5, 0.5], ["Ru", "8j", 0.0724, 0.2205, 0.5], ["B", "4g", 0.3783, 0.8783, 0]], "relaxed_in": "r²SCAN", "before_relaxation": {"source": "a guess, made by putting other elements into another crystal's structure, and relaxing or resizing it with learned potentials", "space_group": "P4/mbm", "cell": {"a": 9.495, "c": 3.105}, "sites": [["Hf", "2a", 0, 0, 0], ["Hf", "4g", 0.1778, 0.6778, 0], ["Ru", "2c", 0, 0.5, 0.5], ["Ru", "8j", 0.0706, 0.2211, 0.5], ["B", "4g", 0.3784, 0.8784, 0]]}}, "values": {"formation_energy_eV_per_atom": -0.73, "energy_above_hull_meV_per_atom": 0, "cohesive_energy_eV_per_atom": 7.03, "band_gap_eV": 0.0, "states_at_fermi_level_per_eV_per_atom": 0.59, "unenhanced_sommerfeld_coefficient_mJ_per_K2_per_mol_of_atoms": 1.38, "density_g_per_cm3": 12.7, "volume_Å3_per_atom": 13.89, "magnetic_order": "none", "formation_energy_with_spin_orbit_eV_per_atom": -0.735, "band_gap_with_spin_orbit_eV": 0.0, "states_at_fermi_level_with_spin_orbit_per_eV_per_atom": 0.59, "dimensions_of_bonding": 3, "is_polar": false, "nearest_neighbours_Å": {"Ru–B": 2.2, "Hf–Ru": 2.69, "Hf–B": 2.71}, "neighbours": {"Hf1": "8 Ru at 2.69 Å and 6 Hf (2 at 3.11 and 4 at 3.49 Å)", "Hf2": "3 B (1 at 2.71 and 2 at 2.85 Å), 10 Ru (2 at 2.81, 4 at 2.88 and 4 at 2.98 Å) and 4 Hf (2 at 3.11 and 2 at 3.49 Å)", "Ru1": "4 B at 2.25 Å, 6 Ru (4 at 2.73 and 2 at 3.11 Å) and 4 Hf at 2.81 Å", "Ru2": "2 B at 2.20 Å (90° apart), 6 Hf (2 at 2.69, 2 at 2.88 and 2 at 2.98 Å) and 6 Ru (2 at 2.73 to 2.77 and 4 at 3.10 to 3.11 Å)", "B": "6 Ru (4 at 2.20 and 2 at 2.25 Å) and 3 Hf (1 at 2.71 and 2 at 2.85 Å)"}, "lowest_mixture_of_other_formulas": [{"formula": "Hf2Ru5B4", "space_group": "Pbam", "share_of_atoms": 0.44, "formation_energy_eV_per_atom": -0.624, "structure_is_by_analogy": true}, {"formula": "HfRu", "space_group": "Pm-3m", "share_of_atoms": 0.36, "formation_energy_eV_per_atom": -0.864, "structure_is_from": "the Materials Project"}, {"formula": "HfRu3B", "space_group": "Pm-3m", "share_of_atoms": 0.2, "formation_energy_eV_per_atom": -0.517, "structure_is_from": "Alexandria"}], "energy_above_that_mixture_meV_per_atom": -41}, "notes_on_the_results": {"notes": ["The relaxed crystal is itself among the listed phases, one built by analogy with a form of Ti₃Co₅B₂.", "No lower state came from starting with parallel or opposed spins."]}, "run_times": {"relaxation_and_ground_state": ["The learned potential PET-MAD, first guess at the structure, which DFT may not use (20 atoms): 10 s on 4 vCPUs (AMD EPYC).", "r²SCAN single point, 6 runs (20 atoms): from 37 s (32 k-points, spin-polarised) to 76 s (112 k-points, spin-polarised, light settings) on 4 vCPUs (Intel Xeon), summing to 5.2 min.", "r²SCAN single point, 7 runs: from 13 s (20 atoms, 112 k-points, spin-polarised, light settings) to 55 s (40 atoms, 72 k-points, spin-polarised, light settings) on 16 vCPUs (Intel Xeon), summing to 3.6 min.", "r²SCAN relaxation (20 atoms, 144 k-points, 5 steps): 23 s on 16 vCPUs (Intel Xeon).", "r²SCAN single point with band energies (20 atoms, 162 k-points, bands at 108 k-points): 29 s on 16 vCPUs (Intel Xeon).", "r²SCAN single point with density of states (20 atoms, 90 k-points, 720-point k-mesh for the density of states): 21 s on 16 vCPUs (Intel Xeon).", "r²SCAN+SOC single point with density of states (20 atoms, 90 k-points, 720-point k-mesh for the density of states): 1.7 min on 16 vCPUs (Intel Xeon).", "Together these used 2.1 vCPU-hours."]}}